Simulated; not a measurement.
{"formula": "CaAl2Si2O7(OH)2·H2O", "space_group": "Pna2_1", "property": "effective masses", "method": {"name": "r²SCAN without spin–orbit coupling or phonons, as the bare bands' conductivity masses, averaged over each edge's carriers at 300 K", "program": "The DFT code and BoltzTraP2 26.3.1", "known_error": "We have no test on bands as narrow as its holes', whose masses depend strongly on the functional, and whose real carriers often hop as small polarons, while in our tests the electrons' masses of 12 semiconductors were 8% off HSE06's."}, "notes": ["A carrier's mass is the harmonic mean over directions.", "The distance to the next band is the least at one k-point, among the states within 0.1 eV of the edge.", "Values are capped at 50 mₑ. A heavier mass is only rough, and the interpolation's noise can make it far too light.", "The remaining notes are on the crystal's structure and ground state.", "The gap in r²SCAN is typically 20 to 30% too narrow, by our tests."], "structure": {"cell": {"a": 13.076, "b": 8.758, "c": 5.866}, "sites": [["Ca", "4a", 0.2483, 0.0812, -0.0249], ["Al", "4a", -0.0018, 0.5031, 0.2441], ["Al", "4a", -0.001, 1.0003, 0.7383], ["H", "4a", 0.0251, 0.7816, 0.4892], ["H", "4a", 0.105, 0.3304, 0.0139], ["H", "4a", 0.1706, 0.8776, 0.4978], ["H", "4a", 0.2229, 0.4447, 0.9224], ["Si", "4a", 0.1316, 0.2292, 0.489], ["Si", "4a", 0.1344, 0.7267, 0.9921], ["O", "4a", 0.0397, 0.3801, 0.9994], ["O", "4a", 0.0501, 0.888, 0.4901], ["O", "4a", 0.0627, 0.3864, 0.4884], ["O", "4a", 0.0656, 0.8839, 0.9846], ["O", "4a", 0.1182, 0.127, 0.2611], ["O", "4a", 0.1139, 0.1292, 0.7168], ["O", "4a", 0.125, 0.6153, 0.7715], ["O", "4a", 0.1166, 0.626, 0.2192], ["O", "4a", 0.2466, 0.861, 0.506], ["O", "4a", 0.2488, 0.2992, 0.4999]], "relaxed_in": "r²SCAN", "starting_structure": "a measured one from the Crystallography Open Database"}, "values": {"electron_mass_mₑ": 0.47, "electron_density_of_states_mass_mₑ": 0.46, "effective_density_of_conduction_states_at_300_K_per_cm3": 7.9e+18, "conduction_bottom_at": "Γ", "distance_to_the_next_conduction_band_eV": 0.79, "hole_mass_mₑ": 3.3, "hole_masses_by_direction_mₑ": {"along c": 1.7, "along b": 3.1, "along a": "over 50"}, "hole_density_of_states_mass_mₑ": 5.0, "effective_density_of_valence_states_at_300_K_per_cm3": 2.8e+20, "valence_top_at": "Γ", "distance_to_the_next_valence_band_eV": 0.0}, "ground_state": {"method": "r²SCAN", "program": "dft", "energy_above_hull_meV_per_atom": 0, "magnetic_order": "none"}, "notes_on_the_results": {"notes": ["Holes, whose edge lies at Γ: 1.68 mₑ along c, 3.07 along b and 800 along a, with a harmonic mean of 3.25. Their density-of-states mass, with all bands and valleys, is 5.01 mₑ. At the edge's own wavevector, the next band lies 0.01 eV lower. Among the states within 0.1 eV of the edge, that vertical distance falls to zero."]}, "run_times": {"this_property": ["r²SCAN single point with band energies, 6 runs (76 atoms, 16 k-points): from 28 s (bands at 14 k-points) to 4.7 min (bands at 320 k-points) on 16 vCPUs (AMD EPYC), summing to 13 min.", "BoltzTraP2, band interpolation and Boltzmann transport (76 atoms, 10 bands, 200 irreducible k-points): 11 s on 4 vCPUs (AMD EPYC).", "Together these used 3.6 vCPU-hours."]}}